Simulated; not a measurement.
{"formula": "SnGeTe2", "space_group": "R3m", "property": "barrier to an ion's migration", "of": {"ion": "Sn", "charge": 2, "mechanism": "interstitial", "path": "the easiest"}, "method": {"name": "HSE06 in a supercell, on paths from nudged elastic bands in the learned potential PET-MAD", "program": "The DFT code, with UPET 0.3.1 and ASE 3.30 for the paths", "known_error": "In our tests on 21 barriers of charged defects in insulators, nearly all of them vacancies, HSE06 missed the measured one by 0.16 eV on average and was too low in 17, where r²SCAN missed by 0.13 eV."}, "notes": ["The values leave out spin–orbit coupling.", "The remaining notes are on the crystal's structure and ground state.", "With spin–orbit coupling a gap in r²SCAN+rVV10 is usually too narrow, so it needn't be nearer the real one than the gap without."], "caution": "The crystal's structure or ground state is in some doubt; see the notes after the results.", "values": {"barrier_eV": null}, "structure": {"cell": {"a": 4.184, "c": 24.708}, "sites": [["Sn", "3a", 0, 0, 0], ["Ge", "3a", 0, 0, 0.1752], ["Te", "3a", 0, 0, 0.5974], ["Te", "3a", 0, 0, 0.7841]], "relaxed_in": "r²SCAN+rVV10", "starting_structure": "a calculated one from the Alexandria database"}, "ground_state": {"method": "r²SCAN+rVV10", "program": "dft", "energy_above_hull_meV_per_atom": 63, "magnetic_order": "none"}, "notes_on_the_results": {"notes": ["No barrier is given, since with the charge of Sn as a simple ion, the supercell of one of the interstitial's forms has no gap left in HSE06, so either that isn't its charge, a level is partly filled, or the supercell is too small.", "The search ran in the learned potential PET-MAD, in a supercell of 64 atoms that repeats every 12.7 Å, with the crystal's lattice held. The interstitial is made by adding Sn²⁺, against a uniform background charge. The lattice is r²SCAN+rVV10's, and HSE06's own could give another barrier. Nothing is added to HSE06 for the dispersion forces that the ground state's method has.", "r²SCAN+rVV10 by the DFT code ran first, and put the saddle that seems to limit the path at 0.18 eV above one form of the interstitial, which needn't be the lowest in r²SCAN+rVV10, with no correction for the cell's size. That isn't HSE06's value.", "As the potential relaxes it in this supercell, without DFT, the interstitial can rest in several forms. Form A is a pair of Sn atoms 2.82 Å apart that share one Sn site. Form B, which is 0.14 eV higher, is spread out, with 3 Sn atoms off their sites in place of 2, whose sites span 4.18 Å. Form C, which is 0.15 eV higher, is at (0.00, 0.00, 0.40), with 3 Te at 2.92 Å, 3 Ge at 3.86 Å and 3 Sn at 3.07 Å. In HSE06, form C is the lowest, and form A is 0.09 eV higher and form B is 0.30 eV higher.", "Energies are counted from the interstitial's lowest form, and the potential's values, in the same supercell, are in brackets. Those values, all of the potential's other figures below and the lengths of the hops come from structures that the potential relaxed and DFT didn't. The potential's figures are counted from its own lowest form, which it puts 0.16 eV below the one that is lowest in HSE06. The interstitial's hop calculated in HSE06 is one from form A to form B, of 1.11 Å, with its saddle at 0.32 eV (0.18).", "The potential's own energies, on structures that it relaxed and DFT didn't, give 0.18 eV in this supercell. Taken as they stand, DFT's give a path along a, or along a like direction in a separate row at 0.32 eV. That figure fails a check, so it may be far off, and doesn't count as a value.", "In the supercell the potential has 0.18 eV for the saddle that limits its own easiest path, and on the same structures, with no atom moved, a second potential, PET-OMat, has 0.12 eV.", "The remaining notes are on the crystal's structure and ground state.", "Another structure of this formula, one from Alexandria in space group R-3m, lies 27 meV per atom below the crystal.", "In r²SCAN+rVV10, a gap as narrow as this crystal's is often half the real one, or less."]}, "run_times": {"this_property": ["HSE06 single point (4 atoms, 64 k-points): 8 s on 16 vCPUs (AMD EPYC).", "HSE06 single point, 4 runs (65 atoms, 4 k-points, charged cell): 1.7 to 1.9 min each on 32 vCPUs (AMD EPYC), summing to 7.4 min.", "r²SCAN+rVV10 single point (4 atoms, 64 k-points): 7 s on 4 vCPUs (AMD EPYC).", "r²SCAN+rVV10 single point, 8 runs (65 atoms, 4 k-points, charged cell): 12 to 27 s each on 16 vCPUs (AMD EPYC), summing to 2.8 min.", "The learned potential PET-MAD, relaxations and nudged elastic bands for an interstitial's hops, then single points of the smaller cell in PET-OMat (65 atoms, at least 9 paths, minima and saddles relaxed again with 257 atoms): 4.1 min on 16 vCPUs (AMD EPYC).", "The learned potential PET-MAD, finite-difference Hessian to precondition DFT's steps, 4 runs (65 atoms): 44 to 45 s each on 4 vCPUs (AMD EPYC), summing to 3.0 min.", "Together these used 6.0 vCPU-hours."]}}